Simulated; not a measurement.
{"formula": "C20H12B2Br2", "space_group": "P2_1/c", "property": "Bader charges", "method": {"name": "r²SCAN+rVV10, with Bader's analysis of the density", "program": "our DFT code", "known_error": "In our tests on over 100 crystals, our DFT code's and VASP's mean charges of an element differed by 0.01 e in the median, and by about 0.3 e at most, in perchlorates, where our DFT code's match a calculation with all the electrons."}, "notes": ["Sites are numbered by element in the order of the structure's list, and are given only where an element's atoms differ by 0.05 e or more.", "A Bader charge is not an oxidation state: in a salt it's usually smaller, and in an alloy it also counts how the atoms share the space.", "Our own script averages the atoms' charges, and gives any maximum of the density on a bond between two like atoms of a non-metal or metalloid to those atoms.", "The remaining notes are on the crystal's structure and ground state.", "In a crystal of molecules, the gap in r²SCAN+rVV10 was typically 35 to 45% narrower than by G₀W₀ in our tests."], "structure": {"cell": {"a": 3.881, "b": 18.801, "c": 10.548, "beta": 92.49}, "sites": [["C", "4e", 0.045, 0.1361, 0.2742], ["C", "4e", 0.0641, 0.094, 0.0552], ["C", "4e", 0.1157, 0.6533, 0.4855], ["C", "4e", 0.1391, 0.6964, 0.2706], ["C", "4e", 0.1339, 0.1259, 0.4041], ["C", "4e", 0.1457, 0.0835, 0.1855], ["C", "4e", 0.2191, 0.7047, 0.3979], ["C", "4e", 0.3094, 0.0663, 0.4486], ["C", "4e", 0.3227, 0.0226, 0.2315], ["C", "4e", 0.4036, 0.0121, 0.3591], ["H", "4e", 0.059, 0.1666, 0.4706], ["H", "4e", 0.1473, 0.0549, 0.9872], ["H", "4e", 0.1815, 0.6599, 0.5857], ["H", "4e", 0.2191, 0.7359, 0.2029], ["H", "4e", 0.3654, 0.7509, 0.4306], ["H", "4e", 0.3941, 0.5175, 0.6632], ["B", "4e", 0.4082, 0.0549, 0.5903], ["Br", "4e", 0.2974, 0.13, 0.7098]], "relaxed_in": "r²SCAN+rVV10", "starting_structure": "a measured one from the Crystallography Open Database"}, "values": {"mean_charges_e": {"C": -0.17, "H": 0.05, "B": 1.98, "Br": -0.64}, "charges_of_unlike_sites_e": {"C1": -0.01, "C2": -0.04, "C3": -0.04, "C4": -0.03, "C5": -0.06, "C6": -0.01, "C7": -0.03, "C8": -0.71, "C9": -0.05, "C10": -0.71}, "mean_basin_volumes_Å3": {"C": 11.1, "H": 6.7, "B": 3.4, "Br": 35.5}}, "ground_state": {"method": "r²SCAN+rVV10", "program": "our DFT code", "energy_above_hull_meV_per_atom": 128, "magnetic_order": "none"}, "run_times": {"this_property": ["Our DFT code, r²SCAN+rVV10 single point with Bader charges (72 atoms, 60 k-points): 44 s on 16 vCPUs (AMD EPYC)."]}}